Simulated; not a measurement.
{"formula": "Hf2InC", "space_group": "P6_3/mmc", "property": "relaxed structure and ground state", "method": {"name": "vdW-DF3-opt2", "program": "VASP 6.6.1", "in_general": "The crystal is relaxed with density functional theory in VASP, a plane-wave PAW code, using vdW-DF3-opt2, a nonlocal van der Waals functional, with spin. DFT starts from a learned potential's guess (PET-MAD or PET-OMat) where that lies near the starting structure, and from the starting structure too where the guess goes far. A few collinear magnetic orders are tried wherever a moment survives, and the relaxation keeps the starting symmetry unless such an order lowers it. All this is at 0 K, for perfectly ordered crystals, without zero-point energy, spin–orbit coupling or a Hubbard U. VASP gives the energies, forces and stresses, and our own optimiser moves the atoms and the cell, with the stress corrected for the finite cutoff."}, "structure": {"cell": {"a": 3.306, "c": 14.744}, "sites": [["Hf", "4f", "1/3", "2/3", 0.5826], ["In", "2c", "1/3", "2/3", 0.25], ["C", "2a", 0, 0, 0]], "relaxed_in": "vdW-DF3-opt2", "starting_structure": "a calculated one from the Materials Project", "before_relaxation": {"space_group": "P6_3/mmc", "cell": {"a": 3.31, "c": 14.773}, "sites": [["Hf", "4f", "1/3", "2/3", 0.5823], ["In", "2c", "1/3", "2/3", 0.25], ["C", "2a", 0, 0, 0]]}}, "values": {"volume_Å3_per_atom": 17.45, "density_g_per_cm3": 11.51, "formation_energy_eV_per_atom": -0.752, "band_gap_eV": 0.0, "magnetic_order": "none"}, "notes_on_the_results": {"notes": ["Relaxed Hf₂InC: space group P6_3/mmc, 8 atoms in the primitive cell, 17.45 Å³ per atom, 11.51 g/cm³", "Neighbours: Hf has 3 C at 2.26 Å, 9 Hf (3 at 3.09 and 6 at 3.31 Å) and 3 In at 3.12 Å. In has 6 Hf at 3.12 Å and 6 In at 3.31 Å [anticuboctahedron]. C has 6 Hf at 2.26 Å [CHf₆ octahedron, angles 86 to 94°].", "Formation energy: −0.752 eV per atom, from hcp Hf (space group P6_3/mmc), tetragonal In (space group I4/mmm) and graphite (space group P6_3/mmc).", "Magnetism: no moments. No lower state came from starting with parallel spins.", "Band gap (vdW-DF3-opt2): none, so it is a metal. The density of states at the Fermi level, averaged over about 0.1 eV, is 0.26 per eV per atom."]}, "run_times": {"this_calculation": ["VASP, vdW-DF3-opt2 single point, 4 runs (8 atoms): from 38 s (300 k-points, light settings) to 72 s (432 k-points) on 16 vCPUs, summing to 4.1 min.", "The learned potential PET-OMat, finite-difference Hessian to precondition DFT's relaxation, 2 runs (8 atoms): 8 s each on 4 vCPUs (AMD EPYC).", "VASP, vdW-DF3-opt2 relaxation, 2 runs (8 atoms, 3 steps): 2.1 min (162 k-points) and 5.2 min (432 k-points) on 16 vCPUs (Intel Xeon).", "VASP, vdW-DF3-opt2 single point with band energies (8 atoms, 432 k-points, bands at 96 k-points): 3.0 min on 16 vCPUs (Intel Xeon).", "Together these used 3.9 vCPU-hours."]}}